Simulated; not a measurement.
{"formula": "LaAlO3", "space_group": "Pm-3m", "property": "core-level binding energy in X-ray photoemission", "of": {"line": "La 3d5/2"}, "method": {"name": "HSE06 without the valence electrons' spin–orbit coupling, with a core electron taken out of one atom in a supercell of 80 atoms, and the valence electrons relaxed (ΔSCF)", "program": "dft", "known_error": "In our tests without moments, this calculation in HSE06 put 15 measured lines of elements past Ti too low by 0.4 to 2.8 eV, so only differences between one element's crystals should be set against measurements."}, "notes": ["The hole leaves the supercell charged. The DFT code adds 0.49 eV for its periodic images, with the electrons' permittivity of 4.5 that it gives in r²SCAN.", "Counted from the valence band's top, an energy tells as much of that top as of the atom's charge, and a spectrum that is counted from the Fermi level would lie higher.", "A real line of La is often split, since a hole can change the filling of the f shell or couple to it, and this gives only one energy for it.", "The energies are the calculation's own, with no measured line to set their scale. In the supercell, the DFT code's search for a lower state of the electrons was off. Satellites, vibrations and surfaces are left out.", "The remaining notes are on the crystal's structure and ground state.", "A measured crystal that otherwise matches it is reported with a distortion to a lower symmetry, which the calculated one lacks.", "The gap in r²SCAN is typically 20 to 30% too narrow, by our tests."], "structure": {"cell": {"a": 3.787}, "sites": [["La", "1a", 0, 0, 0], ["Al", "1b", 0.5, 0.5, 0.5], ["O", "3c", 0, 0.5, 0.5]], "relaxed_in": "r²SCAN", "starting_structure": "a calculated one from the Materials Project"}, "values": {"binding_energy_from_the_valence_band_top_eV": 827.49, "counted_from": "the valence band's top"}, "ground_state": {"method": "r²SCAN", "program": "dft", "energy_above_hull_meV_per_atom": 0, "magnetic_order": "none"}, "notes_on_the_results": {"notes": ["The same calculation in plain r²SCAN gives 829.66 eV. Part of that difference is the core's own, and alike in all of the element's crystals."]}, "run_times": {"this_property": ["HSE06 single point (5 atoms, 128 k-points): 6 s on 16 vCPUs (AMD EPYC).", "r²SCAN DFPT permittivity and Born charges with their ground state (5 atoms, 256 k-points, 256-point k-mesh for the density and further k-points of its own for the field's response): 4 s on 4 vCPUs (AMD EPYC).", "pydefect, image-charge correction: 2 s on 4 vCPUs (Intel Xeon).", "HSE06 ΔSCF core-level binding energy from a ground state and a spin-polarised core-hole run (80 atoms, 2×2×2 k-mesh): 31 min on 16 vCPUs (AMD EPYC).", "r²SCAN single point (5 atoms, 128 k-points): 3 s on 4 vCPUs (AMD EPYC).", "r²SCAN ΔSCF core-level binding energy from a ground state and a spin-polarised core-hole run (80 atoms, 2×2×2 k-mesh): 36 s on 16 vCPUs (AMD EPYC).", "Together these used 8.5 vCPU-hours."]}}